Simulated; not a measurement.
{"formula": "ZrRh3B", "space_group": "Pm-3m", "property": "surface energy and work function", "of": {"face": "(1 1 0)", "termination": "half a plane of Rh, with ZrRhB at 1.45 Å beneath it as cut"}, "method": {"name": "r²SCAN on a slab", "program": "dft", "known_error": "In our r²SCAN tests, work functions were 0.2 eV too low on average and up to 0.7 (37 faces of 16 crystals), and five elements' mean surface energies within 21% of measurement; compounds' are untested."}, "notes": ["The surface stress is rough: in our test on one face of a metal, it went from 0.8 to 1.9 N/m with the mesh and the thickness.", "The cut leaves half of one plane on each side, and a face that ends in a whole plane can have very different values.", "The cut breaks 25.1 Rh–Rh (2.91 Å), 25.1 Zr–Rh (2.91 Å) and 8.4 Rh–B (2.06 Å) bonds per nm², for the two new faces together.", "The slab is bare and stoichiometric. A learned potential (PET-OMat) chose its cut and starting positions, from which r²SCAN relaxed it. A reconstruction may have been missed, and no other thickness was tried."], "values": {"surface_energy_J_per_m2": 2.3, "work_function_eV": 4.02, "tensile_surface_stress_averaged_over_directions_N_per_m": 1.4, "outer_atoms_move_out_from_slab_middle_A": {"Rh": -0.2}}, "structure": {"cell": {"a": 4.11}, "sites": [["Zr", "1a", 0, 0, 0], ["Rh", "3c", 0, 0.5, 0.5], ["B", "1b", 0.5, 0.5, 0.5]], "relaxed_in": "r²SCAN", "starting_structure": "a calculated one from the Materials Project", "slab": {"atoms": 50, "thickness_A": 14.5, "surface_cell": {"a": 5.81, "b": 8.22, "gamma": 90.0}}}, "ground_state": {"method": "r²SCAN", "program": "dft", "energy_above_hull_meV_per_atom": 36, "magnetic_order": "none"}, "notes_on_the_results": {"notes": ["Another cut of this face gives 2.46 J/m², as the mean of its two sides."]}, "run_times": {"this_property": ["The learned potential PET-OMat, first guess at the structure, which DFT may not use (5 atoms): 10 s on 4 vCPUs (AMD EPYC).", "The learned potential PET-OMat, screening and relaxations of candidate slabs, 3 runs (at most 112 atoms): from 40 s (1 face) to 2.2 min (7 faces) on 16 vCPUs (AMD EPYC), summing to 4.0 min.", "r²SCAN relaxation in a fixed cell, 2 runs (cell with vacuum): 33 s (20 atoms, 81 k-points, 6 steps) and 2.9 min (40 atoms, 45 k-points, 5 steps) on 4 vCPUs.", "r²SCAN relaxation in a fixed cell, 2 runs (cell with vacuum, 7 steps): 79 s (50 atoms, 35 k-points) and 83 s (60 atoms, 28 k-points) on 16 vCPUs.", "r²SCAN single point, 4 runs: from 20 s (20 atoms, 196 k-points, cell with vacuum) to 1.7 min (60 atoms, 60 k-points, cell with vacuum) on 16 vCPUs (AMD EPYC), summing to 3.9 min.", "r²SCAN single point, 3 runs: from 10 s (5 atoms, 3,136 k-points) to 1.7 min (10 atoms, 1,610 k-points) on 4 vCPUs, summing to 2.4 min.", "r²SCAN single point (50 atoms, 70 k-points, cell with vacuum): 4 s on one H100 GPU.", "r²SCAN relaxation in a fixed cell, 2 runs (cell with vacuum): 27 s (30 atoms, 49 k-points, 5 steps) and 44 s (25 atoms, 63 k-points, 6 steps) on 16 vCPUs (AMD EPYC).", "r²SCAN single point, 2 runs (cell with vacuum): 28 s (30 atoms, 100 k-points) and 50 s (25 atoms, 140 k-points) on 16 vCPUs (AMD EPYC).", "r²SCAN single point, 2 runs (5 atoms): 28 s (2,800 k-points) and 34 s (3,220 k-points) on 4 vCPUs (AMD EPYC).", "Together these used 4.0 vCPU-hours and 4 s of an H100.", "These runs were for 6 cuts of its faces together."]}}